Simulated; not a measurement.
{"formula": "Rb2SrNpO4", "space_group": "P2/m", "property": "electric field gradients and quadrupole couplings", "method": {"name": "r²SCAN+U (U = 1 eV on Np)", "program": "dft", "known_error": "In our tests on 74 crystals, none a known magnet or with a U, 83 quadrupole couplings lay typically 10% from the measured ones, but small ones can be far off, and in four salts with nearly degenerate d orbitals Fe's Mössbauer splittings were mostly 1.6 to 3 times too large."}, "notes": ["The gradients are for atoms at rest. Vzz is the tensor's principal value of largest size. A coupling is the size of eQVzz/h, for the isotope's tabulated quadrupole moment Q (Stone, IAEA, INDC(NDS)-0833, 2021). A site's number counts its element's sites in the structure's order.", "Spin–orbit coupling is left out, which can move the gradients at and beside Np. In our tests it moved some heavy elements' by next to nothing, and Bi's in Bi₂Se₃ by over half.", "The gradients are those of the magnetic state, whose order, uneven filling of the orbitals or slight distortion can give a site a gradient or an asymmetry that the structure's symmetry forbids. Where it makes a site's atoms differ, the largest is given. An NQR line leaves out the hyperfine field of that order, which would split it.", "The remaining notes are on the crystal's structure and ground state.", "The ground state's moments on neptunium are the spins alone, without the orbital moments that spin–orbit coupling brings. The real moments on neptunium, and their order, may be quite different, or they may vanish.", "With spin–orbit coupling a gap in r²SCAN+U is usually too narrow, so it needn't be nearer the real one than the gap without.", "r²SCAN+U can choose the wrong magnetic order, or give one to a crystal that really has none."], "caution": "The crystal's structure or ground state is in some doubt; see the notes after the results.", "structure": {"cell": {"a": 6.327, "b": 3.639, "c": 6.849, "beta": 108.09}, "sites": [["Rb", "1a", 0, 0, 0], ["Rb", "1e", 0.5, 0.5, 0], ["Sr", "1f", 0, 0.5, 0.5], ["Np", "1g", 0.5, 0, 0.5], ["O", "2m", 0.2653, 0, 0.6784], ["O", "2n", 0.2939, 0.5, 0.3172]], "relaxed_in": "r²SCAN+U (U = 1 eV on Np)", "starting_structure": "a calculated one from the Alexandria database"}, "values": {"sites": {"Rb1": {"Vzz_1e21_V_per_m2": -7.79, "asymmetry": 0.01, "Vzz_axis": "at 40° to its shortest bond (to O)", "isotope": "87Rb", "quadrupole_coupling_size_MHz": 25.1, "highest_NQR_line_MHz": 12.6}, "Rb2": {"Vzz_1e21_V_per_m2": -12.8, "asymmetry": 0.34, "Vzz_axis": "at 38° to its shortest bond (to O)", "isotope": "87Rb", "quadrupole_coupling_size_MHz": 41.4, "highest_NQR_line_MHz": 21.1}, "Sr": {"Vzz_1e21_V_per_m2": 10.2, "asymmetry": 0.57, "isotope": "87Sr", "quadrupole_coupling_size_MHz": 75.4, "highest_NQR_line_MHz": 12.2}, "Np": {"Vzz_1e21_V_per_m2": null}, "O1": {"Vzz_1e21_V_per_m2": 1.28, "asymmetry": 0.74, "isotope": "17O", "quadrupole_coupling_size_MHz": 0.79, "highest_NQR_line_MHz": 0.218}, "O2": {"Vzz_1e21_V_per_m2": -2.03, "asymmetry": 0.28, "isotope": "17O", "quadrupole_coupling_size_MHz": 1.26, "highest_NQR_line_MHz": 0.372}}}, "ground_state": {"method": "r²SCAN+U", "program": "dft", "energy_above_hull_meV_per_atom": 0, "magnetic_order": "ferromagnetic", "kind_of_order_is_decided_in_this_method": false}, "notes_on_the_results": {"notes": ["In 10²¹ V/m², Vzz comes out as +44.7 (asymmetry 0.18) at Np. That isn't given as a value, since the f shell may be partly filled, and this calculation can't be relied on for which of its orbitals are filled.", "The remaining notes are on the crystal's structure and ground state.", "The magnetic order is undecided, since the lowest states are too close to rank with confidence.", "The gap depends on the order: in r²SCAN+U and on the same k-points, another state, with opposed spins and no net moment, has a gap that is 0.14 eV wider.", "The electrons with a U may settle in several states, and this is the lowest that a search found in this cell."]}, "run_times": {"this_property": ["r²SCAN+U single point with electric field gradients (8 atoms, 240 k-points, spin-polarised): 72 s on 4 vCPUs (Intel Xeon)."]}}